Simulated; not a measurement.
{"series": "A free film of polar orthorhombic (Pca2₁) Hf0.5Zr0.5O2 with (110) faces, 8 layers of cations thick, at its crystal's own lattice, with n × (O replaced by 2 F) on each face of the cell", "what_changes": "the number n", "about": "These values are gathered from the members' own records, and the series may have further members that aren't given here. A pair of members is compared in the methods that have both. The methods disagree on it if two put it in opposite orders, each by more than any stated margin, and it's otherwise too close to tell if one is within that margin. Signs are counted likewise. A percentage is null where the mean size is within the margin. Agreement between methods doesn't show that they're right.", "quantities": [{"quantity": "the mean surface energy of its two faces, against free HF and H2O at 0 K, in J/m²", "methods_and_checks": ["Single points, in VASP unless another code is named, on r²SCAN+rVV10 structures that the learned potential PET-MAD searched, at 0 K with static nuclei. One-shot HSE06 is HSE06's energy and levels on r²SCAN+rVV10's orbitals, without self-consistency. It hasn't been checked against measurements. A search with twice the effort, from another seed, found a lower form, by over 0.02 J/m², in 3 of 34 films with an ending or moved ions that keep their phase. The largest gain was 0.09 J/m², or 8% of their mean surface energy. The records give the forms so found, but a film with no such start may have missed as much."], "members": [{"member": "n = 1", "r²SCAN+rVV10": 0.563, "r²SCAN": 0.336, "PBEsol": 0.335, "LDA": 0.458, "one-shot HSE06": 0.258, "HSE06": 0.254}, {"member": "n = 2", "r²SCAN+rVV10": -0.347, "r²SCAN": -0.55, "PBEsol": -0.439, "LDA": -0.411, "one-shot HSE06": -0.537}, {"member": "n = 3", "note": "It lies on another cut of the crystal than the one that breaks the fewest bonds, on which it ended higher or left its phase. Its cut leaves part of a rumpled layer on each face, so each of its layers here joins parts of two. Like films may lie on either cut, and a difference between them can be mainly due to that. The bare film that its change counts from lies on another cut of the crystal, so that change includes rearranging the film from one cut to the other. Its cut leaves two unlike faces.", "r²SCAN+rVV10": -1.011, "r²SCAN": -1.184, "PBEsol": -0.977, "LDA": -1.09, "one-shot HSE06": -1.06}], "agreement": {"margin": 0.02, "all methods": {"on_each_member's_sign": {"agree": 3, "disagree": 0}, "on_each_pair's_order": {"agree": 3, "disagree": 0}}, "r²SCAN against r²SCAN+rVV10": {"on_each_member's_sign": {"agree": 3, "disagree": 0}, "on_each_pair's_order": {"agree": 3, "disagree": 0}, "mean_difference": -0.201, "mean_absolute_difference_as_percent_of_the_mean_size": 31.4, "mean_absolute_difference_in_changes_between_members_as_percent_of_their_mean_size": 3.4}, "PBEsol against r²SCAN+rVV10": {"on_each_member's_sign": {"agree": 3, "disagree": 0}, "on_each_pair's_order": {"agree": 3, "disagree": 0}, "mean_difference": -0.0953, "mean_absolute_difference_as_percent_of_the_mean_size": 18.4, "mean_absolute_difference_in_changes_between_members_as_percent_of_their_mean_size": 16.6}, "LDA against r²SCAN+rVV10": {"on_each_member's_sign": {"agree": 3, "disagree": 0}, "on_each_pair's_order": {"agree": 3, "disagree": 0}, "mean_difference": -0.0827, "mean_absolute_difference_as_percent_of_the_mean_size": 12.9, "mean_absolute_difference_in_changes_between_members_as_percent_of_their_mean_size": 2.6}, "one-shot HSE06 against r²SCAN+rVV10": {"on_each_member's_sign": {"agree": 3, "disagree": 0}, "on_each_pair's_order": {"agree": 3, "disagree": 0}, "mean_difference": -0.181, "mean_absolute_difference_as_percent_of_the_mean_size": 28.3, "mean_absolute_difference_in_changes_between_members_as_percent_of_their_mean_size": 16.3}}}, {"quantity": "the film's energy over the compound's usual crystal, against free HF and H2O at 0 K, in meV per cation", "methods_and_checks": ["Single points, in VASP unless another code is named, on r²SCAN+rVV10 structures that the learned potential PET-MAD searched, at 0 K with static nuclei. One-shot HSE06 is HSE06's energy and levels on r²SCAN+rVV10's orbitals, without self-consistency. It hasn't been checked against measurements. A search with twice the effort, from another seed, found a lower form, by over 0.02 J/m², in 3 of 34 films with an ending or moved ions that keep their phase. The largest gain was 0.09 J/m², or 8% of their mean surface energy. The records give the forms so found, but a film with no such start may have missed as much."], "members": [{"member": "n = 1", "r²SCAN+rVV10": 201.0, "r²SCAN": 151.8, "PBEsol": 152.0, "LDA": 175.4, "one-shot HSE06": 140.9, "HSE06": 140.1}, {"member": "n = 2", "r²SCAN+rVV10": -60.2, "r²SCAN": -102.6, "PBEsol": -70.3, "LDA": -74.1, "one-shot HSE06": -87.5}, {"member": "n = 3", "note": "It lies on another cut of the crystal than the one that breaks the fewest bonds, on which it ended higher or left its phase. Its cut leaves part of a rumpled layer on each face, so each of its layers here joins parts of two. Like films may lie on either cut, and a difference between them can be mainly due to that. The bare film that its change counts from lies on another cut of the crystal, so that change includes rearranging the film from one cut to the other. Its cut leaves two unlike faces.", "r²SCAN+rVV10": -251.0, "r²SCAN": -284.7, "PBEsol": -224.9, "LDA": -269.1, "one-shot HSE06": -237.7}], "agreement": {"margin": 3.0, "all methods": {"on_each_member's_sign": {"agree": 3, "disagree": 0}, "on_each_pair's_order": {"agree": 3, "disagree": 0}}, "r²SCAN against r²SCAN+rVV10": {"on_each_member's_sign": {"agree": 3, "disagree": 0}, "on_each_pair's_order": {"agree": 3, "disagree": 0}, "mean_difference": -41.8, "mean_absolute_difference_as_percent_of_the_mean_size": 24.5, "mean_absolute_difference_in_changes_between_members_as_percent_of_their_mean_size": 3.4}, "PBEsol against r²SCAN+rVV10": {"on_each_member's_sign": {"agree": 3, "disagree": 0}, "on_each_pair's_order": {"agree": 3, "disagree": 0}, "mean_difference": -11.0, "mean_absolute_difference_as_percent_of_the_mean_size": 16.6, "mean_absolute_difference_in_changes_between_members_as_percent_of_their_mean_size": 16.6}, "LDA against r²SCAN+rVV10": {"on_each_member's_sign": {"agree": 3, "disagree": 0}, "on_each_pair's_order": {"agree": 3, "disagree": 0}, "mean_difference": -19.2, "mean_absolute_difference_as_percent_of_the_mean_size": 11.2, "mean_absolute_difference_in_changes_between_members_as_percent_of_their_mean_size": 2.6}, "one-shot HSE06 against r²SCAN+rVV10": {"on_each_member's_sign": {"agree": 3, "disagree": 0}, "on_each_pair's_order": {"agree": 3, "disagree": 0}, "mean_difference": -24.7, "mean_absolute_difference_as_percent_of_the_mean_size": 19.7, "mean_absolute_difference_in_changes_between_members_as_percent_of_their_mean_size": 16.2}}}, {"quantity": "the film's gap, in eV", "methods_and_checks": ["Single points, in VASP unless another code is named, on r²SCAN+rVV10 structures that the learned potential PET-MAD searched, at 0 K with static nuclei. One-shot HSE06 is HSE06's energy and levels on r²SCAN+rVV10's orbitals, without self-consistency. The crystals' ionisation energies in HSE06, one-shot or self-consistent, against 9 from photoemission on oxides and GaN: 7% off on average (our mark is 10%), and 3 are too large in size; the changes between them are 71% off (mark 50%), and 24 of 27 go the right way. This missed our marks. A search with twice the effort, from another seed, found a lower form, by over 0.02 J/m², in 3 of 34 films with an ending or moved ions that keep their phase. The largest gain was 0.09 J/m², or 8% of their mean surface energy. The records give the forms so found, but a film with no such start may have missed as much. One-shot gaps are wider than self-consistent ones by 10% in TiO2, 32% in CeO2, and within 5% of them in our other compounds that had both."], "members": [{"member": "n = 1", "r²SCAN+rVV10": 4.44, "one-shot HSE06": 5.7, "HSE06": 5.59}, {"member": "n = 2", "r²SCAN+rVV10": 4.72, "one-shot HSE06": 5.96}, {"member": "n = 3", "note": "It lies on another cut of the crystal than the one that breaks the fewest bonds, on which it ended higher or left its phase. Its cut leaves part of a rumpled layer on each face, so each of its layers here joins parts of two. Like films may lie on either cut, and a difference between them can be mainly due to that. The bare film that its change counts from lies on another cut of the crystal, so that change includes rearranging the film from one cut to the other. Its cut leaves two unlike faces.", "r²SCAN+rVV10": 4.69, "one-shot HSE06": 5.94}], "agreement": {"margin": 0.05, "all methods": {"on_each_member's_sign": {"agree": 3, "disagree": 0}, "on_each_pair's_order": {"agree": 2, "disagree": 0, "too_close_to_tell": 1}}, "one-shot HSE06 against r²SCAN+rVV10": {"on_each_member's_sign": {"agree": 3, "disagree": 0}, "on_each_pair's_order": {"agree": 2, "disagree": 0, "too_close_to_tell": 1}, "mean_difference": 1.25, "mean_absolute_difference_as_percent_of_the_mean_size": 27.1, "mean_absolute_difference_in_changes_between_members_as_percent_of_their_mean_size": 7.1}}}, {"quantity": "the crystal's ionisation energy through the film's faces, as their mean, in eV", "methods_and_checks": ["Single points, in VASP unless another code is named, on r²SCAN+rVV10 structures that the learned potential PET-MAD searched, at 0 K with static nuclei. One-shot HSE06 is HSE06's energy and levels on r²SCAN+rVV10's orbitals, without self-consistency. The crystals' ionisation energies in HSE06, one-shot or self-consistent, against 9 from photoemission on oxides and GaN: 7% off on average (our mark is 10%), and 3 are too large in size; the changes between them are 71% off (mark 50%), and 24 of 27 go the right way. This missed our marks. A search with twice the effort, from another seed, found a lower form, by over 0.02 J/m², in 3 of 34 films with an ending or moved ions that keep their phase. The largest gain was 0.09 J/m², or 8% of their mean surface energy. The records give the forms so found, but a film with no such start may have missed as much. One-shot gaps are wider than self-consistent ones by 10% in TiO2, 32% in CeO2, and within 5% of them in our other compounds that had both."], "members": [{"member": "n = 1", "r²SCAN+rVV10": 8.32, "one-shot HSE06": 9.07, "HSE06": 9.12}, {"member": "n = 2", "r²SCAN+rVV10": 9.65, "one-shot HSE06": 10.4}, {"member": "n = 3", "note": "It lies on another cut of the crystal than the one that breaks the fewest bonds, on which it ended higher or left its phase. Its cut leaves part of a rumpled layer on each face, so each of its layers here joins parts of two. Like films may lie on either cut, and a difference between them can be mainly due to that. The bare film that its change counts from lies on another cut of the crystal, so that change includes rearranging the film from one cut to the other. Its cut leaves two unlike faces.", "r²SCAN+rVV10": 9.26, "one-shot HSE06": 10.01}], "agreement": {"margin": 0.05, "all methods": {"on_each_member's_sign": {"agree": 3, "disagree": 0}, "on_each_pair's_order": {"agree": 3, "disagree": 0}}, "one-shot HSE06 against r²SCAN+rVV10": {"on_each_member's_sign": {"agree": 3, "disagree": 0}, "on_each_pair's_order": {"agree": 3, "disagree": 0}, "mean_difference": 0.75, "mean_absolute_difference_as_percent_of_the_mean_size": 8.3, "mean_absolute_difference_in_changes_between_members_as_percent_of_their_mean_size": 0.0}}}, {"quantity": "the energy of the change from the bare film, against free HF and H2O at 0 K, in eV for each (O replaced by 2 F)", "methods_and_checks": ["Single points, in VASP unless another code is named, on r²SCAN+rVV10 structures that the learned potential PET-MAD searched, at 0 K with static nuclei. One-shot HSE06 is HSE06's energy and levels on r²SCAN+rVV10's orbitals, without self-consistency. It hasn't been checked against measurements. A search with twice the effort, from another seed, found a lower form, by over 0.02 J/m², in 3 of 34 films with an ending or moved ions that keep their phase. The largest gain was 0.09 J/m², or 8% of their mean surface energy. The records give the forms so found, but a film with no such start may have missed as much."], "members": [{"member": "n = 1", "r²SCAN+rVV10": -3.217, "r²SCAN": -3.186, "PBEsol": -2.886, "LDA": -3.047, "one-shot HSE06": -3.065, "HSE06": -3.068}, {"member": "n = 2", "r²SCAN+rVV10": -2.653, "r²SCAN": -2.61, "PBEsol": -2.332, "LDA": -2.522, "one-shot HSE06": -2.446}, {"member": "n = 3", "note": "It lies on another cut of the crystal than the one that breaks the fewest bonds, on which it ended higher or left its phase. Its cut leaves part of a rumpled layer on each face, so each of its layers here joins parts of two. Like films may lie on either cut, and a difference between them can be mainly due to that. The bare film that its change counts from lies on another cut of the crystal, so that change includes rearranging the film from one cut to the other. Its cut leaves two unlike faces.", "r²SCAN+rVV10": -2.278, "r²SCAN": -2.226, "PBEsol": -1.967, "LDA": -2.201, "one-shot HSE06": -2.031}], "agreement": {"margin": 0.03, "all methods": {"on_each_member's_sign": {"agree": 3, "disagree": 0}, "on_each_pair's_order": {"agree": 3, "disagree": 0}}, "r²SCAN against r²SCAN+rVV10": {"on_each_member's_sign": {"agree": 3, "disagree": 0}, "on_each_pair's_order": {"agree": 3, "disagree": 0}, "mean_difference": 0.042, "mean_absolute_difference_as_percent_of_the_mean_size": 1.5, "mean_absolute_difference_in_changes_between_members_as_percent_of_their_mean_size": 2.2}, "PBEsol against r²SCAN+rVV10": {"on_each_member's_sign": {"agree": 3, "disagree": 0}, "on_each_pair's_order": {"agree": 3, "disagree": 0}, "mean_difference": 0.321, "mean_absolute_difference_as_percent_of_the_mean_size": 11.8, "mean_absolute_difference_in_changes_between_members_as_percent_of_their_mean_size": 2.1}, "LDA against r²SCAN+rVV10": {"on_each_member's_sign": {"agree": 3, "disagree": 0}, "on_each_pair's_order": {"agree": 3, "disagree": 0}, "mean_difference": 0.126, "mean_absolute_difference_as_percent_of_the_mean_size": 4.6, "mean_absolute_difference_in_changes_between_members_as_percent_of_their_mean_size": 9.9}, "one-shot HSE06 against r²SCAN+rVV10": {"on_each_member's_sign": {"agree": 3, "disagree": 0}, "on_each_pair's_order": {"agree": 3, "disagree": 0}, "mean_difference": 0.202, "mean_absolute_difference_as_percent_of_the_mean_size": 7.4, "mean_absolute_difference_in_changes_between_members_as_percent_of_their_mean_size": 10.1}}}, {"quantity": "the mean surface stress, in N/m", "methods_and_checks": ["Single points, in VASP unless another code is named, on r²SCAN+rVV10 structures that the learned potential PET-MAD searched, at 0 K with static nuclei. One-shot HSE06 is HSE06's energy and levels on r²SCAN+rVV10's orbitals, without self-consistency. It hasn't been checked against measurements. A search with twice the effort, from another seed, found a lower form, by over 0.02 J/m², in 3 of 34 films with an ending or moved ions that keep their phase. The largest gain was 0.09 J/m², or 8% of their mean surface energy. The records give the forms so found, but a film with no such start may have missed as much."], "members": [{"member": "n = 1", "r²SCAN+rVV10": -0.12}, {"member": "n = 2", "r²SCAN+rVV10": -1.03}, {"member": "n = 3", "note": "It lies on another cut of the crystal than the one that breaks the fewest bonds, on which it ended higher or left its phase. Its cut leaves part of a rumpled layer on each face, so each of its layers here joins parts of two. Like films may lie on either cut, and a difference between them can be mainly due to that. The bare film that its change counts from lies on another cut of the crystal, so that change includes rearranging the film from one cut to the other. Its cut leaves two unlike faces.", "r²SCAN+rVV10": -0.5}]}, {"quantity": "the polar shift in the film's middle, as a percentage of the crystal's", "methods_and_checks": ["Single points, in VASP unless another code is named, on r²SCAN+rVV10 structures that the learned potential PET-MAD searched, at 0 K with static nuclei. One-shot HSE06 is HSE06's energy and levels on r²SCAN+rVV10's orbitals, without self-consistency. It hasn't been checked against measurements. A search with twice the effort, from another seed, found a lower form, by over 0.02 J/m², in 3 of 34 films with an ending or moved ions that keep their phase. The largest gain was 0.09 J/m², or 8% of their mean surface energy. The records give the forms so found, but a film with no such start may have missed as much."], "members": [{"member": "n = 1", "r²SCAN+rVV10": 93.0}, {"member": "n = 2", "r²SCAN+rVV10": 90.0}, {"member": "n = 3", "note": "It lies on another cut of the crystal than the one that breaks the fewest bonds, on which it ended higher or left its phase. Its cut leaves part of a rumpled layer on each face, so each of its layers here joins parts of two. Like films may lie on either cut, and a difference between them can be mainly due to that. The bare film that its change counts from lies on another cut of the crystal, so that change includes rearranging the film from one cut to the other. Its cut leaves two unlike faces.", "r²SCAN+rVV10": 93.0}]}]}